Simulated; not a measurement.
{"formula": "Y2Rh2Zn3", "space_group": "C2/m", "property": "relaxed structure and formation energy", "method": {"name": "r²SCAN", "program": "dft", "known_error": "On alloys and other crystals with few anions or none in our tests, it missed measured formation enthalpies by 0.05 eV per atom and volumes by 1.5% on average. Its competing phases and elements may have used any of our builds. Put on one zero, their energies agreed within 0.13 meV per atom in nine of ten, but about one magnetic run in fifty ended in another state."}, "notes": ["A learned potential took the relaxation's first steps, and DFT finished it. No distortion of lower symmetry was looked for, except any that an order of spins or orbitals brings, so the crystal may be unstable against one.", "The hull is built from a list of measured and predicted phases of these elements, in the same method. Most of those were relaxed by a learned potential and then loosely by DFT, which in a few left the potential's cell as it was.", "In our tests the cohesive energies of 22 transition metals missed by 0.4 eV per atom on average, and a compound carries its elements' errors in proportion.", "The states at the Fermi level are averaged over about 0.1 eV.", "A label such as Zn1 counts that element's sites, in the structure's order.", "The formation energy is relative to hcp Y (ferromagnetic in r²SCAN, unlike the real metal; the moments lower that metal by about 40 meV per Y atom), fcc Rh and hcp Zn.", "Our list of phases has no other structure of this formula, so none was compared."], "values": {"formation_energy_eV_per_atom": -0.668, "energy_above_hull_meV_per_atom": 18, "cohesive_energy_eV_per_atom": 4.03, "band_gap_eV": 0.0, "states_at_fermi_level_per_eV_per_atom": 0.46, "unenhanced_sommerfeld_coefficient_mJ_per_K2_per_mol_of_atoms": 1.08, "density_g_per_cm3": 7.53, "volume_Å3_per_atom": 18.25, "magnetic_order": "none", "dimensions_of_bonding": 3, "is_polar": false, "nearest_neighbours_Å": {"Rh–Zn": 2.54, "Y–Rh": 2.8}, "neighbours": {"Y": "4 Rh (1 at 2.80, 2 at 2.87 and 1 at 3.04 Å) and 8 Zn at 2.99 to 3.27 Å", "Rh": "5 Zn (2 at 2.54, 1 at 2.67 and 2 at 2.68 Å), 4 Y (1 at 2.80, 2 at 2.87 and 1 at 3.04 Å) and 1 Rh at 3.03 Å", "Zn1": "4 Rh at 2.54 Å, 2 Zn at 2.90 Å and 6 Y (2 at 3.20 and 4 at 3.22 Å) [distorted icosahedron]", "Zn2": "3 Rh (1 at 2.67 and 2 at 2.68 Å), 4 Zn (2 at 2.88, 1 at 2.90 and 1 at 2.99 Å) and 5 Y (1 at 2.99, 2 at 3.04 and 2 at 3.27 Å)"}, "shortest_distances_of_other_pairs_Å": {"Y–Y": 3.74}, "lowest_mixture_of_other_formulas": [{"formula": "YRhZn", "space_group": "Pnma", "share_of_atoms": 0.714, "formation_energy_eV_per_atom": -0.753, "structure_is_from": "the Materials Project"}, {"formula": "YRhZn4", "space_group": "F-43m", "share_of_atoms": 0.286, "formation_energy_eV_per_atom": -0.519, "structure_is_from": "Alexandria"}], "energy_above_that_mixture_meV_per_atom": 18}, "structure": {"cell": {"a": 9.599, "b": 4.071, "c": 7.028, "beta": 111.5}, "sites": [["Y", "4i", 0.3554, 0, 0.2313], ["Rh", "4i", 0.3635, 0, 0.8032], ["Zn", "2a", 0, 0, 0], ["Zn", "4i", 0.1359, 0, 0.4434]], "relaxed_in": "r²SCAN", "before_relaxation": {"source": "a calculated one from the Alexandria database", "space_group": "C2/m", "cell": {"a": 9.695, "b": 4.14, "c": 7.005, "beta": 111.28}, "sites": [["Y", "4i", 0.3545, 0, 0.2296], ["Rh", "4i", 0.3618, 0, 0.8029], ["Zn", "2a", 0, 0, 0], ["Zn", "4i", 0.1324, 0, 0.4425]]}}, "notes_on_the_results": {"notes": ["The relaxed crystal is itself among the listed phases, one from Alexandria.", "No lower state came from starting with parallel or opposed spins."]}, "run_times": {"relaxation_and_ground_state": ["The learned potential PET-MAD, first guess at the structure, which DFT may not use (7 atoms): 10 s on 4 vCPUs (AMD EPYC).", "r²SCAN single point, 8 runs (7 atoms): from 8 s (240 k-points, light settings) to 19 s (240 k-points, spin-polarised, light settings) on 4 vCPUs, summing to 98 s.", "r²SCAN single point, 5 runs: from 10 s (14 atoms, 120 k-points, spin-polarised, light settings) to 20 s (14 atoms, 144 k-points, spin-polarised, light settings) on 16 vCPUs (AMD EPYC), summing to 67 s.", "r²SCAN relaxation (7 atoms, 336 k-points, 7 steps): 13 s on 16 vCPUs (AMD EPYC).", "r²SCAN single point with band energies (7 atoms, 400 k-points, bands at 482 k-points): 11 s on 16 vCPUs (AMD EPYC).", "Together these used 31 vCPU-minutes."]}}